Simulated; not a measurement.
{"formula": "Ho4RhIn", "space_group": "F-43m", "property": "orbital make-up of the electronic states", "method": {"name": "r²SCAN, with Löwdin's projections of the states", "program": "our DFT code", "known_error": "In our tests on 61 crystals, our DFT code and VASP agreed within 0.05 eV on a centre and 1 point on a share nine times in ten, but another choice of orbitals often changes a share by 10 to 60% of itself, and typically moves a centre by 0.1 eV, or by 0.3 for an early metal's d and 0.7 for a metal's p."}, "notes": ["Our DFT code projects the states on free atoms' orbitals, made orthogonal by Löwdin's method, and our own script averages over energy, so counts and shares are approximate.", "A shell's centre is the mean energy of the middle 80% of its filled states, over all its element's atoms, and its marks are the means around their 10% and 90% points. Its count includes its share of the bonds, so a formally empty shell has one too.", "Energies are from the Fermi level, and states are counted down to −12 eV, or −17 for Ho 5d, In 5s and In 5p. A shell may have gaps between its marks, so its centre is a mean and needn't be a level. Weight in a distant band can pull a mark far out, and the centre too.", "Densities of states are of both spins, and are converged to about 5%, except beside narrow peaks and in dips. Those at the Fermi level are averaged over about 0.1 eV, so beside a steep edge they take in its tail.", "The rest of the states lies in shells that aren't named, such as most elements' outer s, or in no orbital, as between the atoms. Most metals' empty p shells aren't projected on, so their neighbours' counts and shares take in part of that weight.", "The d shell of Ho is wide enough to take in part of the neighbours' states, so its weight in the filled states and at the Fermi level can be too high.", "These states are calculated without spin–orbit coupling, which would split In 5p.", "The remaining notes are on the crystal's structure and ground state.", "Ho is calculated as trivalent, with its 4f electrons held in the core, so their moment and levels are left out. Its PAW file is pslibrary's, regenerated with an added f projector that was set by agreement with VASP."], "structure": {"cell": {"a": 13.512}, "sites": [["Ho", "16e", 0.0992, 0.0992, 0.0992], ["Ho", "24f", 0.3115, 0, 0], ["Ho", "24g", 0.5606, 0.25, 0.25], ["Rh", "16e", 0.8922, 0.8922, 0.8922], ["In", "16e", 0.3329, 0.3329, 0.3329]], "relaxed_in": "r²SCAN", "starting_structure": "a calculated one from the Materials Project"}, "values": {"filled_shells": {"Ho 5d": {"electrons_per_atom": 2.0, "centre_eV": -1.69, "lower_mark_eV": -3.7, "upper_mark_eV": -0.3}, "Rh 4d": {"electrons_per_atom": 8.4, "centre_eV": -2.78, "lower_mark_eV": -3.4, "upper_mark_eV": -1.9}, "In 5s": {"electrons_per_atom": 1.1, "centre_eV": -5.85, "lower_mark_eV": -7.9, "upper_mark_eV": -2.9}, "In 5p": {"electrons_per_atom": 2.4, "centre_eV": -2.24, "lower_mark_eV": -5.5, "upper_mark_eV": -0.5}}, "states_at_the_fermi_level_per_eV_per_atom": 0.46, "mean_states_per_eV_per_atom_in_ranges_from_the_fermi_level": {"−1.5 to 0 eV": 0.69, "−0.3 to 0 eV": 0.51, "0 to 0.3 eV": 0.72, "0 to 1.5 eV": 0.84}, "shares_at_the_fermi_level_percent": {"Ho 5d": 73, "In 5p": 9, "Rh 4d": 5, "the rest": 13}, "states_at_the_fermi_level_per_eV_per_atom_of_its_element": {"Ho 5d": 0.51, "Rh 4d": 0.13, "In 5s": 0.008, "In 5p": 0.24}}, "ground_state": {"method": "r²SCAN", "program": "our DFT code", "energy_above_hull_meV_per_atom": 0, "magnetic_order_without_4f_moments": "none"}, "notes_on_the_results": {"notes": ["Within 1.5 eV of the Fermi level the density of states, per eV and atom and averaged over about 0.1 eV, is highest (1.14) at the upper end of that range. Within 1.5 eV of the Fermi level it is lowest (0.37) at the lower end of that range."]}, "run_times": {"this_property": ["Our DFT code, r²SCAN single point with density of states (24 atoms, 5×5×5 k-mesh, 9×9×9 k-mesh for the density of states): 84 s on 16 vCPUs (AMD EPYC)."]}}